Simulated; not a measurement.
{"property": "capture of carriers at a defect's level", "host": "wurtzite GaN", "formula": "GaN", "space_group": "P6_3mc", "defect": "F on a site of N next to an interstitial H", "symbol": "F_N–H_i", "level": "(+3/+2)", "method": "Every value is calculated by DFT, and not measured, in our plane-wave PAW DFT code. Each is under its method's name: the screened hybrid HSE06; DD-r²SCAN, which is r²SCAN with a share of 1/ε∞ = 0.184 of unscreened exact exchange; the middle-range hybrid HISS; or plain r²SCAN, whose gap is too narrow. The cell has 156 sites, on r²SCAN's lattice, with one mean-value k-point and smooth cutoffs centred on 510 eV (HSE06 and HISS) and 570 eV (DD-r²SCAN and r²SCAN). Each charge's start came from a search of many sites, shapes and spins in r²SCAN and HSE06, on an earlier build, or from further HSE06 relaxations that bettered it. HSE06 relaxed those starts. To find two states that a downhill path joins, one charge's structure is then given the other charge and relaxed. Each method relaxed both states at those spins, and followed each along the line through the minima, with closed shells kept unpolarised. Lower electronic states were searched for at both minima's structures, and not at the other points. The points take a looser SCF tolerance than the default, which moved a test's energy by under 0.2 meV. Where the carrier leaves its orbital on the defect, the difference of the two curves is extended as a straight line. Levels have Kumagai and Oba's correction (Phys. Rev. B 89, 195205), and count from that method's own band edges. The ions beyond the cell are added, as a second vibration that a point charge displaces, to the relaxation energies, Huang–Rhys factors, light, barriers and cross-sections. Cross-sections follow Alkauskas, Yan and Van de Walle (Phys. Rev. B 90, 075202), on each method's anharmonic curves. All take HSE06's electron–phonon coupling with the bands within 26 meV of the edge, uncorrected for the cell's charge, and a point charge's Sommerfeld factor at HSE06's harmonic mean mass. That analysis is by our own code. There is no spin–orbit coupling, dispersion term, vibrational entropy or narrowing of the gap by vibrations.", "lab_check": {"result": "This kind missed most of the marks that were set before it was compared with measurements. Only its levels passed. The figures are HSE06's, mostly for Si, Ge and GaN, and no gate oxide or silicon nitride was checked.", "levels": "Passed in HSE06 and DD-r²SCAN, and missed in the other two. 55 of 57 were found, and missed by 0.13 eV on average (10% of the gap), and by up to 0.67. DD-r²SCAN's missed by 0.13, HISS's by 0.18 and r²SCAN's by 0.28. Differences within a host missed by 0.14 eV, which is 90% of their mean size, though those over 0.2 eV had the right sign in 93% of pairs. The only three in oxides (Ga₂O₃ and ZnO) were all about 0.4 eV too shallow (34 to 71% of their depth). HSE06's gaps of GaN and AlN are 8% too narrow, and the other hybrids' 5 to 16% too wide. Oxides' gaps may be further off.", "relaxation_energies": "Missed. 20 were too large by 0.17 eV on average (53% of the measured mean), as an offset and not a factor, and the other hybrids' were larger still. In GaN about 0.07 eV of that comes from how the measured ones are defined. Changes within a host were good to 28%, and those over 0.1 eV had the right sign in 96% of pairs. Ten phonon energies were 37% too low, largely as they leave out the ions beyond the cell.", "light": "Missed. All 16 energies were too low, by 0.45 eV on average (17%; DD-r²SCAN's missed by 12% and HISS's by 11%) and by up to 1.3 in ZnO, though changes over 0.2 eV within a host all had the right sign. Ten widths in GaN were within 11% on average, but their order was unreliable.", "cross_sections": "Missed badly. 30 of 44 got a value. The 16 that release under three times their relaxation energy were off by a median factor of 10, and by up to 10⁵. The other 14 were off by a median factor of about 6,000, and by up to 10¹⁰ or more, nearly all too low, as were all 7 at attractive centres.", "barriers": "Missed. The cross-sections' own had a value for only 11, which missed by 0.02 eV on average, or as much as their size. Of the 16 classical barriers on the curves, 8 were under 0.1 eV, and the rest were 0.12 to 2.3 eV. So a high barrier or a small cross-section here doesn't show that the real capture is slow."}, "known_error": "A random sample, of 69 levels of 25 defects, was repeated in HSE06 in a cell about twice as large, at one k-point. In gaps over 2 eV the levels moved by 0.3% of the gap on average, the relaxation energies by 1.5% of their mean and the barriers by 5% of theirs. In narrower gaps those were 1.3%, 7% and 27%, the last mostly in a few cases. Cross-sections typically moved under twofold, but at worst by over 10⁵ (in Ge). By the later, fuller set of those repeats, about one in nine distances between the minima, and one in seven Huang–Rhys factors, moved by 10% or more. Searching 26 crossings in all coordinates changed their barriers by about 20% of their mean, and lowered 5 by over 0.1 eV. In a small cell, VASP's HSE06 repeated 172 sums of the two relaxation energies to 0.3% of their mean in the wider gaps, and to 0.5% in the narrower. In one more it ended in another electronic state, and was 55% higher. A barrier that rests on an extended curve is rough. Searching 61 defects again, with three times the random moves, found a lower state at 7 of their 183 stable charges (4%).", "definitions": "Q is the mass-weighted distance along the straight line from the higher charge's minimum (x = 0) to the lower's (x = 1). A charge's relaxation energy is its energy at the other's structure above its own minimum. Its phonon energy is from the cell's curvature along Q about that minimum, and its Huang–Rhys factor counts the phonons in its relaxation. A barrier on the curves is the least classical energy at which the two states meet, with the carrier at its band's edge. Tunnelling or a crossing off the line can make a real activation energy far lower, and a repulsive centre's field adds to it. Marcus's is (released − λ)²/4λ, for the mean relaxation energy λ, where the two are within twofold. A capture is inverted if it releases more than the final charge's relaxation energy. Light's energies are vertical ones, between the level and that band's edge. They're given where they lie in the gap and both charges keep the carrier on the defect, and don't show that it glows. A width is at half height, for a Gaussian. It takes one vibration along the line for all those in the cell, and so is narrower than they would give wherever soft and stiff ones both take part. A cross-section is for direct capture by many phonons alone, into one final structure, and is the coefficient over √(3kT/m), with the density-of-states mass. It leaves out capture through excited or hydrogen-like states, other vibrations, Auger capture and light, so a real one can be far larger. The carrier is taken to be in its band, though many oxides trap holes by themselves. A host's atom between the sites, with an empty site beside it, has sometimes just swung aside by about 1 Å, with its bonds whole. A small v is a vacancy.", "notes_with_values_in_HSE06_unless_they_name_another_method": ["Some of these results are doubtful; see the notes after them."], "band_gap_eV": {"HSE06": 3.21, "DD-r²SCAN": 3.69, "HISS": 4.06, "r²SCAN": 2.36}, "level_above_valence_band_eV": {"HSE06": 2.58, "DD-r²SCAN": 2.78, "HISS": 3.07, "r²SCAN": 1.96}, "distance_between_the_minima_u½Å": {"HSE06": 3.37, "DD-r²SCAN": 3.49, "HISS": 3.51, "r²SCAN": 3.33}, "longest_move_of_an_atom_Å": {"HSE06": 0.63, "DD-r²SCAN": 0.66, "HISS": 0.67, "r²SCAN": 0.63}, "part_of_each_relaxation_energy_from_ions_beyond_the_cell_eV": 0.14, "states": [{"charge": 3, "net_spin_μB": 0, "structure_in_HSE06": "One F lies on a 4-fold site of N, with 4 Ga at 2.16 to 2.37 Å and 1 H at 2.23 Å. One H lies between the sites, with 1 N at 1.03 Å. Those two atoms are 2.23 Å apart.", "relaxation_energy_eV": {"HSE06": 1.21, "DD-r²SCAN": 1.3, "HISS": 1.37, "r²SCAN": 1.16}, "phonon_energy_meV": {"HSE06": 29, "DD-r²SCAN": 29, "HISS": 30, "r²SCAN": 29}, "Huang_Rhys_factor": {"HSE06": 38.0, "DD-r²SCAN": 41.0, "HISS": 43.0, "r²SCAN": 37.0}}, {"charge": 2, "net_spin_μB": 1, "structure_in_HSE06": "One F lies 0.64 Å from a 4-fold site of N, with 3 Ga at 2.05 to 2.10 Å and 1 H at 2.41 Å. One H lies between the sites, with 1 N at 1.04 Å. Those two atoms are 2.41 Å apart.", "relaxation_is_a_rough_one_from_an_extended_curve_in": "HSE06, DD-r²SCAN, HISS and r²SCAN", "relaxation_energy_eV": {"HSE06": 0.84, "DD-r²SCAN": 1.06, "HISS": 1.21, "r²SCAN": 0.92}, "phonon_energy_meV": {"HSE06": 27, "DD-r²SCAN": 29, "HISS": 30, "r²SCAN": 26}, "Huang_Rhys_factor": {"HSE06": 27.0, "DD-r²SCAN": 33.0, "HISS": 37.0, "r²SCAN": 31.0}}], "electron_capture": {"reaction": "F_N–H_i(+3) + e⁻ → F_N–H_i(+2)", "centre": "attractive", "energy_released_eV": {"HSE06": 0.63, "DD-r²SCAN": 0.91, "HISS": 0.99, "r²SCAN": 0.4}, "barrier_rests_on_an_extended_curve_in": "HSE06, DD-r²SCAN, HISS and r²SCAN", "barrier_on_the_curves_eV": {"HSE06": 0.02, "DD-r²SCAN": 0.01, "HISS": 0.01, "r²SCAN": 0.08}, "Marcus's_barrier_eV": {"HSE06": 0.04, "DD-r²SCAN": 0.02, "HISS": 0.02, "r²SCAN": 0.1}, "absorbed_light_that_frees_the_carrier_eV": {"HSE06": 1.85, "DD-r²SCAN": 2.21, "HISS": 2.36, "r²SCAN": 1.56}, "doubts_on_the_cross_section": "A value over 2.1e-13 cm² passes what s-wave scattering allows at 300 K, so it only shows that the capture is very fast.", "direct_multiphonon_cross_section_at_300_K_cm²": {"HSE06": 1e-11, "DD-r²SCAN": 1.4e-11, "HISS": 1.1e-11, "r²SCAN": 7.5e-13}, "its_range_among_the_hybrids_in_decades": 0.1, "in_HSE06": {"coupling_eV_per_u½Å": 0.25, "coupling_taken_at": "F_N–H_i(+2)", "Sommerfeld_factor_at_300_K": 22.0, "coefficient_at_300_K_cm³_per_s": 0.00027, "cross_section_cm²": {"150 K": 2.2e-11, "450 K": 6.6e-12}, "its_activation_energy_near_300_K_eV": -0.03}}, "hole_capture": {"reaction": "F_N–H_i(+2) + h⁺ → F_N–H_i(+3)", "centre": "repulsive", "energy_released_eV": {"HSE06": 2.58, "DD-r²SCAN": 2.78, "HISS": 3.07, "r²SCAN": 1.96}, "Marcus's_barrier_eV": {"HSE06": 0.59, "DD-r²SCAN": 0.54, "HISS": 0.61, "r²SCAN": 0.21}, "emitted_light_eV": {"HSE06": 1.37, "DD-r²SCAN": 1.48, "HISS": 1.7, "r²SCAN": 0.81}, "its_width_at_0_K_eV": {"HSE06": 0.49, "DD-r²SCAN": 0.49, "HISS": 0.5, "r²SCAN": 0.47}, "doubts_on_the_cross_section": "A point charge overstates the repulsion of so heavy or weakly screened a carrier.", "direct_multiphonon_cross_section_at_300_K_cm²": {"HSE06": 1.1e-24, "DD-r²SCAN": "under 1e-24", "HISS": "under 1e-24", "r²SCAN": 7.2e-22}, "in_HSE06": {"coupling_eV_per_u½Å": 0.02, "coupling_taken_at": "F_N–H_i(+2)", "Sommerfeld_factor_at_300_K": 7.2e-05, "coefficient_at_300_K_cm³_per_s": 1.1e-17, "cross_section_cm²": {"150 K": "under 1e-24", "450 K": 4.5e-23}}}, "agreement_between_methods": {"the_level_lies": {"in the gap's upper half": "HSE06, DD-r²SCAN, HISS and r²SCAN"}, "the_lower_barrier_on_the_curves_is": {"the electron's": "HSE06, DD-r²SCAN, HISS and r²SCAN"}, "the_electron's_capture_is": {"not inverted": "HSE06, DD-r²SCAN, HISS and r²SCAN"}, "the_hole's_capture_is": {"inverted": "HSE06, DD-r²SCAN, HISS and r²SCAN"}, "range_of_λ_among_the_hybrids_as_percent_of_its_mean": 23}, "atoms_in_HSE06": {"orbital_that_takes_the_carrier": "By Löwdin's projections at x = 0.5 and one k-point, which can make like atoms differ, it has 25% on Ga5 (mostly p), and 14% on the half of the atoms that is furthest from the defect.", "bonds_and_near_distances_that_change_most_Å_from_+3_to_+2": ["Ga6–F1 2.371 → 2.103", "Ga3–F1 2.202 → 2.045", "Ga4–F1 2.160 → 2.045", "Ga5–N2 1.890 → 1.957", "Ga5–N4 1.875 → 1.939", "Ga5–N3 1.885 → 1.947"], "columns": "atom | place at x = 0, in Å from the defect's middle | move to x = 1, in Å | moments at x = 0 and 1, in μB | Bader charges likewise", "nearest_atoms": ["F1 | -1.04 0.33 0.24 | 0.01 0.57 -0.27 | 0.00 0.09 | -0.84 -0.88", "H1 | 1.04 -0.33 -0.24 | 0.01 0.02 0.08 | 0.00 0.02 | 0.36 0.35", "N1 | 1.88 0.17 0.08 | 0.04 0.02 0.01 | 0.00 0.02 | -1.54 -1.56", "Ga1 | 2.20 -1.66 0.90 | -0.01 -0.02 0.00 | 0.00 0.01 | 1.70 1.69", "Ga2 | 2.20 0.31 -1.92 | -0.01 0.00 0.01 | 0.00 0.00 | 1.71 1.70", "Ga3 | 0.73 1.43 0.96 | -0.04 0.01 -0.02 | 0.00 0.04 | 1.70 1.71", "Ga4 | -2.83 1.34 0.90 | 0.03 0.00 -0.02 | 0.00 0.04 | 1.71 1.70", "N2 | 0.58 -2.46 0.18 | 0.02 -0.05 0.01 | 0.00 0.06 | -1.68 -1.68", "Ga5 | -1.03 -1.80 0.92 | 0.01 0.16 -0.05 | 0.00 0.33 | 1.69 1.26", "Ga6 | -1.03 0.31 -2.13 | 0.00 0.01 0.09 | 0.00 0.03 | 1.69 1.70", "N3 | -1.02 -1.54 2.78 | 0.00 -0.04 0.03 | 0.00 0.06 | -1.67 -1.67", "N4 | -2.62 -2.46 0.17 | 0.00 -0.03 0.01 | 0.00 0.05 | -1.67 -1.67"]}, "curves_in_HSE06": {"columns": "x | Q in u½Å | the cell's energy in eV above its own minimum, of F_N–H_i(+3) | of F_N–H_i(+2). Brackets mark a point that the curve leaves out, as one charge's electrons are changing their state there or before it, and a dash one that wasn't obtained.", "points": ["-1.29 | -4.34 | 2.697 | (2.960)", "-1.02 | -3.42 | 1.466 | (1.772)", "-0.70 | -2.37 | 0.632 | (0.969)", "-0.35 | -1.19 | 0.148 | (0.495)", "0.00 | 0.00 | 0.000 | (0.310)", "0.17 | 0.56 | 0.031 | (0.281)", "0.33 | 1.12 | 0.124 | (0.247)", "0.50 | 1.69 | 0.276 | 0.179", "0.67 | 2.25 | 0.486 | 0.094", "0.83 | 2.81 | 0.752 | 0.026", "1.00 | 3.37 | 1.071 | 0.000", "1.39 | 4.70 | 2.027 | 0.169", "1.74 | 5.85 | 3.070 | 0.611", "2.10 | 7.08 | 4.397 | 1.405", "2.48 | 8.37 | 5.998 | 2.592"]}, "host_crystal": {"primitive_cell_Å": ["3.1839 0.0000 0.0000", "-1.5920 2.7574 0.0000", "0.0000 0.0000 5.1846"], "supercell_matrix": [[3, -1, 1], [-2, -3, 2], [1, -2, -2]], "nearest_image_Å": 12.6, "means_over_directions_in_r²SCAN": {"optical_permittivity": 5.43, "static_permittivity": 9.95, "mean_longitudinal_optical_phonon_meV": 91}, "masses_of_one_band_and_valley_in_HSE06": {"electron": {"density_of_states": 0.2, "harmonic_mean": 0.2}, "hole": {"density_of_states": 1.4, "harmonic_mean": 0.51}}}, "notes_on_the_results": {"notes_with_values_in_HSE06_unless_they_name_another_method": ["This F_N–H_i(+2) lies 0.39 eV above the lowest that was found at that charge, and so is metastable. The level between the two charges' lowest states is at 2.19 eV from the valence band's edge.", "F_N–H_i(+2) is never the lowest charge (a negative U), by at least 1.00 eV: +3 and +1 are equal at 1.20 eV from the valence band's edge.", "In the search for starts this pair at +3 and +2 lay above its separated parts at every Fermi level, so there it isn't bound, and would last only while they can't move.", "In HSE06, DD-r²SCAN, HISS and r²SCAN an atom moves by over 0.6 Å, so one straight vibration describes the change only roughly."]}, "run_times": ["HSE06 relaxation and search for lower electronic states in our DFT code, 4 runs (157 atoms): 22 to 44 s each on one H100.", "HSE06 in our DFT code: both charges' relaxations, the points of both curves, and the searches for lower electronic states (157 atoms): 221 s on one H100.", "HSE06 relaxation of the perfect supercell, and band edges in the primitive cell, in our DFT code (156 atoms): 16 s on one H200.", "HSE06 electron–phonon couplings with the band edges in our DFT code (157 atoms): 90 s on one H100.", "DD-r²SCAN in our DFT code: both charges' relaxations, the points of both curves, and the searches for lower electronic states (157 atoms): 242 s on one H100.", "DD-r²SCAN relaxation of the perfect supercell, and band edges in the primitive cell, in our DFT code (156 atoms): 23 s on one H200.", "HISS in our DFT code: both charges' relaxations, the points of both curves, and the searches for lower electronic states (157 atoms): 266 s on one H100.", "HISS relaxation of the perfect supercell, and band edges in the primitive cell, in our DFT code (156 atoms): 27 s on one H200.", "r²SCAN in our DFT code: both charges' relaxations, the points of both curves, and the searches for lower electronic states (157 atoms): 1,399 s on 32 vCPUs (AMD EPYC 9755).", "r²SCAN relaxation of the perfect supercell, and band edges in the primitive cell, in our DFT code (156 atoms): 24 s on 32 vCPUs (AMD EPYC)."]}